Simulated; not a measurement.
{"formula": "FeInF6", "space_group": "P-31c", "property": "band gap and magnetic moments under pressure", "method": {"name": "r²SCAN+U (U = 2.5 eV on Fe), from cells of slightly less and more volume with the shape and atoms relaxed, at 0 K", "program": "dft", "known_error": "In our tests of r²SCAN on nine mostly stiff crystals without moments, the gap's dE/d ln V was on average 1.0 eV from the measured one and its dE/dP 7 meV per GPa, though a soft crystal's error per GPa can be many times that, and those tests say nothing of a magnet's slopes."}, "notes": ["The remaining notes are on the crystal's structure and ground state.", "In our tests on five chlorides and bromides, the gap in r²SCAN with a U was up to 1.5 eV too narrow. We have tested no fluoride, whose gap may be several eV too narrow.", "r²SCAN+U can choose the wrong magnetic order, or give one to a crystal that really has none."], "caution": "Some of these results are doubtful; see the notes after them.", "values": {"gap_slope_with_pressure_meV_per_GPa": -18.1, "gap_slope_with_log_volume_eV": 0.76, "least_direct_gap_slope_with_log_volume_eV": 0.34, "log_moment_slope_with_log_volume": -0.01, "hydrostatic_bulk_modulus_GPa": 41.9}, "structure": {"cell": {"a": 5.055, "c": 9.48}, "sites": [["Fe", "2c", "1/3", "2/3", 0.25], ["In", "2b", 0, 0, 0], ["F", "12i", 0.0331, 0.3484, 0.1292]], "relaxed_in": "r²SCAN+U (U = 2.5 eV on Fe)", "starting_structure": "a calculated one from the Alexandria database"}, "ground_state": {"method": "r²SCAN+U", "program": "dft", "energy_above_hull_meV_per_atom": 13, "band_gap_eV": 4.08, "magnetic_order": "antiferromagnetic"}, "notes_on_the_results": {"notes": ["With 2% less and more volume (steps of 0.02 in ln V), and the shape and atoms relaxed, in the same magnetic order, the pressure changes by +0.91 and −0.77 GPa, which is a bulk modulus of 41.9 GPa. Each 1% of volume changes a by 0.48% and c by 0.03%.", "The r²SCAN+U gap changes by −15 meV when squeezed and by +15 meV when stretched, so dE/d ln V is 0.76 eV and dE/dP is −18.1 meV per GPa.", "The least direct gap changes by −6 meV when squeezed and by +7 meV when stretched, so its dE/d ln V is 0.34 eV and its dE/dP is −8.2 meV per GPa.", "The integral of the spin density's size, which is 0.63 μB per atom, changes by +0.01% when squeezed and by −0.01% when stretched, so d ln m/d ln V is −0.01.", "A slope of under 1 eV in the volume is within the method's error, so even its sign is unsure."]}, "run_times": {"this_property": ["r²SCAN+U relaxation in a fixed cell, 5 runs (16 atoms, 256 k-points, spin-polarised): from 15 s (1 step) to 34 s (4 steps) on 16 vCPUs (AMD EPYC), summing to 2.0 min.", "r²SCAN+U single point with band energies, 3 runs (16 atoms, 256 k-points, bands at 33 k-points, spin-polarised): 15 to 17 s each on 16 vCPUs (AMD EPYC), summing to 48 s.", "Together these used 45 vCPU-minutes."]}}